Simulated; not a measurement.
{"formula": "YbOs2Si2", "space_group": "I4/mmm", "property": "orbital make-up of the electronic states", "method": {"name": "r²SCAN, with Löwdin's projections of the states", "program": "our DFT code", "known_error": "In our tests on 61 crystals, our DFT code and VASP agreed within 0.05 eV on a centre and 1 point on a share nine times in ten, but another choice of orbitals often changes a share by 10 to 60% of itself, and typically moves a centre by 0.1 eV, or by 0.3 for an early metal's d and 0.7 for a metal's p."}, "notes": ["Our DFT code projects the states on free atoms' orbitals, made orthogonal by Löwdin's method, and our own script averages over energy, so counts and shares are approximate.", "A shell's centre is the mean energy of the middle 80% of its filled states, over all its element's atoms, and its marks are the means around their 10% and 90% points. Its count includes its share of the bonds, so a formally empty shell has one too.", "Energies are from the Fermi level, and states are counted down to −12 eV, or −17 for Yb 5d and Si 3p. A shell may have gaps between its marks, so its centre is a mean and needn't be a level. Weight in a distant band can pull a mark far out, and the centre too.", "Densities of states are of both spins, and are converged to about 5%, except beside narrow peaks and in dips. Those at the Fermi level are averaged over about 0.1 eV, so beside a steep edge they take in its tail.", "The rest of the states lies in shells that aren't named, such as most elements' outer s, or in no orbital, as between the atoms. Most metals' empty p shells aren't projected on, so their neighbours' counts and shares take in part of that weight.", "The d shell of Yb is wide enough to take in part of the neighbours' states, so its weight in the filled states and at the Fermi level can be too high.", "These states are calculated without spin–orbit coupling, which would split Os 5d and Yb 4f.", "The remaining notes are on the crystal's structure and ground state.", "r²SCAN binds trivalent Yb too weakly, by about 0.6 eV for each Yb atom beyond its usual error, and divalent YbCl₂ by 0.4, in our tests against measurement. It also puts Yb's filled 4f levels too high, which narrows the gap of a compound of divalent Yb or closes it."], "caution": "The crystal's structure or ground state is in some doubt; see the notes after the results.", "values": {"filled_shells": {"Yb 5d": {"electrons_per_atom": 1.9, "centre_eV": -4.15, "lower_mark_eV": -9.5, "upper_mark_eV": -0.6}, "Yb 4f": {"electrons_per_atom": 13.6, "centre_eV": -0.65, "lower_mark_eV": -1.0, "upper_mark_eV": -0.3}, "Os 5d": {"electrons_per_atom": 7.2, "centre_eV": -2.71, "lower_mark_eV": -5.6, "upper_mark_eV": -0.7}, "Si 3p": {"electrons_per_atom": 2.8, "centre_eV": -3.98, "lower_mark_eV": -6.7, "upper_mark_eV": -1.5}}, "states_at_the_fermi_level_per_eV_per_atom": 1.11, "mean_states_per_eV_per_atom_in_ranges_from_the_fermi_level": {"−1.5 to 0 eV": 2.49, "−0.3 to 0 eV": 1.35, "0 to 0.3 eV": 0.73, "0 to 1.5 eV": 0.38}, "shares_at_the_fermi_level_percent": {"Yb 4f": 48, "Os 5d": 33, "Yb 5d": 9, "Si 3p": 6, "the rest": 5}, "states_at_the_fermi_level_per_eV_per_atom_of_its_element": {"Yb 5d": 0.51, "Yb 4f": 2.66, "Os 5d": 0.9, "Si 3p": 0.15}}, "structure": {"cell": {"a": 4.154, "c": 9.635}, "sites": [["Yb", "2a", 0, 0, 0], ["Os", "4d", 0, 0.5, 0.25], ["Si", "4e", 0, 0, 0.3706]], "relaxed_in": "r²SCAN", "starting_structure": "a calculated one from the Materials Project"}, "ground_state": {"method": "r²SCAN", "program": "our DFT code", "energy_above_hull_meV_per_atom": 0, "magnetic_order": "antiferromagnetic", "kind_of_order_is_decided_in_this_method": false}, "notes_on_the_results": {"notes": ["Within 1.5 eV of the Fermi level the density of states, per eV and atom and averaged over about 0.1 eV, is highest (7.04) at −0.75 eV. It stays above half of that from −0.88 to −0.58 eV. Within 1.5 eV of the Fermi level it is lowest (0.23) at +1.35 eV.", "The remaining notes are on the crystal's structure and ground state.", "The magnetic order is undecided, since the lowest states are too close to rank with confidence. DFT often gives a metal weak moments that the real one lacks, so this one's may not be real.", "Spin–orbit coupling takes the ground state's density of states at the Fermi level from 1.11 to 1.52 per eV per atom. So large a change may come from a sharp peak, and is then unreliable.", "Spin–orbit coupling takes the ground state's largest spin moment from 0.32 to 0.21 μB."]}, "run_times": {"this_property": ["Our DFT code, r²SCAN single point with density of states (10 atoms, 9×9×9 k-mesh, 17×17×17 k-mesh for the density of states, spin-polarised): 49 min on 16 vCPUs (AMD EPYC).", "Our DFT code, r²SCAN single point with density of states (10 atoms, 14×14×14 k-mesh, 17×17×17 k-mesh for the density of states, spin-polarised): 31 min on 32 vCPUs (Intel Xeon).", "Our DFT code, r²SCAN single point with density of states, with its SCF unconverged (10 atoms, 14×14×14 k-mesh, 17×17×17 k-mesh for the density of states, spin-polarised): 9.9 min on 16 vCPUs (AMD EPYC).", "Together these used 32 vCPU-hours."]}}